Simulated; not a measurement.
{"formula": "LaTaNbGe2", "space_group": "I-4m2", "property": "optical response and colour of a metal", "method": {"name": "r²SCAN", "program": "dft", "known_error": "In our tests on 21 metals, its reflectance near 633 nm missed the measured one by 4 percentage points in the median, but by 19 to 28 in copper, TiN and AuAl₂, and in an earlier test by 38 in VN."}, "notes": ["The spectrum is that of independent particles, without local fields or spin–orbit coupling. The free electrons' damping isn't calculated, but taken as 0.1 eV. The transitions between bands are smeared by 0.1 eV, and their lifetimes, which would smooth peaks and dips, are left out.", "A reflectance is a flat surface's at normal incidence, and the colour is that of its mirror reflection in daylight. They and ε are means over polarisations. The film is free-standing and has that mean ε, and the sunlight is AM1.5G. The sphere is far smaller than the wavelength, and a value for a range is a mean over photon energy. The dip is the lowest clear local minimum from 390 to 750 nm, and its place is only rough.", "r²SCAN misplaces the f levels of La, so the transitions from or to them are unreliable.", "The lowest plasmon is taken as the first energy at which ε₁ rises through zero with an ε₂ under 2, or under 5 if that zero is sharp. The strongest peak of energy loss can lie far higher. Over 8 eV ε₁ often grazes zero, so the plasmon can be many eV wide, and another zero could have counted. Its energy hasn't been tested against measurement."], "values": {"unscreened_plasma_energy_of_free_electrons_eV": 3.58, "least_unscreened_plasma_energy_over_polarisations_eV": 2.05, "polarisation_of_plasmon_and_onset": "across c", "lowest_plasmon_eV": 16.16, "interband_onset_eV": null, "reflectance_percent": {"450 nm": 47, "550 nm": 51, "633 nm": 53, "650 nm": 54}, "permittivity_at_633_nm": {"ε1": 5.5, "ε2": 24}, "dip_in_reflectance": {"wavelength_nm": 450, "reflectance_percent": 47}, "interband_ε2": {"0.5 eV": 25, "0.75 eV": 21, "1 eV": 16, "1.25 eV": 20, "1.5 eV": 24, "2 eV": 23, "3 eV": 17, "5 eV": 9.0}, "colour_CIELAB": {"L*": 77, "a*": 0, "b*": 4, "C*": 4}, "sunlight_absorbed_by_an_opaque_piece_percent": 48, "daylight_through_a_10_nm_film_percent": 21, "width_of_hyperbolic_range_eV": 0.19, "absorption_of_a_small_sphere_in_water_um2_per_um3": {"400 to 700 nm": 12, "700 to 1350 nm": 4.3}, "mean_interband_ε2_from_800_to_2500_nm": 20}, "structure": {"cell": {"a": 4.126, "c": 12.22}, "sites": [["La", "2a", 0, 0, 0], ["Ta", "2c", 0, 0.5, 0.25], ["Nb", "2d", 0, 0.5, 0.75], ["Ge", "4e", 0, 0, 0.3922]], "relaxed_in": "r²SCAN", "starting_structure": "a calculated one from the Alexandria database"}, "ground_state": {"method": "r²SCAN", "program": "dft", "energy_above_hull_meV_per_atom": 24, "magnetic_order": "none"}, "notes_on_the_results": {"notes": ["The free electrons' plasma energy is 3.58 eV (4.1 across c and 2.1 along c). The plasmon is given for light polarised across c, where the crystal conducts best. That polarisation's ε₁ first rises through zero at 0.91 eV, but with an ε₂ of 13 that is too damped to count as a plasmon. The lowest zero that is sharp, or has little loss, is the plasmon at 16.16 eV.", "Up to 8 eV, the mean ε₂ of the transitions between bands has local peaks of 24 at 1.7 eV, 13 at 5.5 eV and 10 at 6.6 eV. For light polarised across c, the ε₂ of the transitions between bands is already over 1 at 0.3 eV, the lowest energy that is looked at, so no onset is given. A clear window, in which it stays under 1 just above the plasmon, is looked for only where the plasmon lies under 5 eV.", "The absorption of a small sphere of it in water has no strong, clear peak between 0.5 and 5 eV, but rises to 52 μm² per μm³ by 5 eV. The sphere's plasmon needs ε₁ near −3.5 and a small ε₂.", "From 0.37 eV to 0.56 eV the crystal is hyperbolic: ε₁ is negative for one polarisation and positive for another, and in both larger in size than ε₂. The loss matters least at 0.48 eV, where ε is −55 + 41i across c and 37 + 27i along c. Its lower end is set by the positive ε₁, and just beyond it ε is 22 + 22i along c. Its upper end is set by the positive ε₁, and just beyond it ε is 36 + 37i along c."]}, "run_times": {"this_property": ["r²SCAN single point with independent-particle optics (5 atoms, 576 k-points, 86 bands, k·p interpolation between the k-points): 60 s on 4 vCPUs (AMD EPYC)."]}}